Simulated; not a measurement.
{"formula": "Ba2GeTe2Se2", "space_group": "P2_1/m", "property": "point defect", "of": {"defect": "Te on Se's site"}, "method": {"name": "r²SCAN+rVV10 supercell at one k-point, searched from several starting structures in PBEsol, corrected for its size, and set against HSE06's band edges", "program": "VASP 6.6.1, with our DFT code for the band edges and the permittivity, and pydefect 0.10.1 for the correction", "known_error": "This sort of defect wasn't checked systematically, but donors' levels deeper than 0.1 eV were 0.4 eV from measured ones on average, and anion vacancies' 0.6 eV, and localised holes were up to 0.8 eV too deep; formation energies were 0.5 eV off for Schottky and Frenkel pairs, nearly all in halides, and a like calculation of neutral oxygen vacancies was 0.8 eV off."}, "notes": ["Charges from +2 to −2 were calculated, in a supercell of 56 atoms whose images lie 12.3 Å apart. There, at one mean-value k-point, away from Γ, VASP relaxed 14 defect structures with PBEsol, and then, with r²SCAN+rVV10, the best at each charge that the defect held. A relaxation stops, often at its first step in the second functional, once it is predicted to gain under 4 meV more in the first or 8 meV in the second, and that gain is counted. One that runs out of steps may have up to 50 meV left. The size correction (after Kumagai and Oba) uses a static permittivity of 11.3 to 14.1 by axis.", "The remaining notes are on the crystal's structure and ground state.", "Without spin–orbit coupling, a narrow gap in r²SCAN+rVV10 of a compound of Sb, Te, Hg or Tl can be too wide as well as too narrow.", "With spin–orbit coupling a gap in r²SCAN+rVV10 is usually too narrow, so it needn't be nearer the real one than the gap without."], "caution": "Some of these results are doubtful; see the notes after them.", "structure": {"cell": {"a": 7.429, "b": 7.211, "c": 9.296, "beta": 108.36}, "sites": [["Ba", "2e", 0.219, 0.25, 0.0546], ["Ba", "2e", 0.2292, 0.25, 0.5568], ["Ge", "2e", 0.7856, 0.25, 0.1989], ["Te", "2e", 0.6062, 0.25, 0.3955], ["Te", "2e", 0.6144, 0.25, 0.9112], ["Se", "4f", 0.0039, 0.0041, 0.7458]], "relaxed_in": "r²SCAN+rVV10", "starting_structure": "a calculated one from the Materials Project"}, "values": {"host_band_gap_eV": 1.55, "stable_charges": [1, 0], "transition_levels": [{"charges": "+1/0", "above_valence_band_eV": 0.02, "below_conduction_band_eV": 1.54}], "formation_energy_with_fermi_level_at_valence_band_top_eV": {"+1": 0.37, "0": 0.38, "-2": 3.61}, "formation_energy_with_fermi_level_in_mid_gap_eV": 0.38, "growth_for_these_energies": {"favours_the_defect": "most", "chemical_potentials_from_elements_at_0_K_eV": {"Te": -0.09, "Se": -0.72}, "in_equilibrium_with": ["solid BaTe from the Materials Project", "solid Ba₂GeTe₅ (structure by analogy)", "solid Ba₂Ge₂Te₅ from the Materials Project"]}, "opposite_growth": {"chemical_potentials_from_elements_at_0_K_eV": {"Te": 0.0, "Se": -0.53}, "in_equilibrium_with": ["solid Ba₂GeTeSe₃ from our own calculations"], "adds_to_formation_energy_eV": 0.11}, "unpaired_electrons": {"+1": 1, "0": 0}}, "ground_state": {"method": "r²SCAN+rVV10", "program": "our DFT code", "energy_above_hull_meV_per_atom": 0, "magnetic_order": "none"}, "notes_on_the_results": {"notes": ["Aligned by the mean electrostatic potential, HSE06's valence-band top lies 0.24 eV below r²SCAN+rVV10's, and its conduction-band bottom 0.19 eV above r²SCAN+rVV10's, whose gap is 1.11 eV with the supercell's settings. These values leave out spin–orbit coupling, which narrows the ground state's gap by 0.11 eV. Unless it is said below, a deep level stays put while those edges move, so its depth changes by that edge's shift.", "At the level (+1/0) the hole is localised on and around one Te (one with 4 Ba and 1 Ge neighbours), though it is at the point of spreading. Its energy is taken from the orbital that it empties, in the distorted cell with that orbital filled, since r²SCAN would spread it out, and moves with the valence-band top from r²SCAN to HSE06. In our tests holes that spread this far over their neighbours came out 0.2 to 0.3 eV too deep in a cell of the usual size. No negative state was found to be stable in the gap (though the crossing (0/−2) lies only 0.06 eV inside the conduction band).", "At a charge of 0, it has 1 Ge at 2.55 Å and 4 Ba at 3.42 to 3.46 Å, where Se had 1 Ge at 2.36 Å and 4 Ba at 3.30 to 3.39 Å. At a charge of +1 the defect has the localised hole. 27% of its orbital is on one Te, with 44% in all on three Se, up to 7.2 Å away. The Te's bond to Ge, of 2.55 Å, lengthens by 0.05 Å, and its 4 bonds to Ba, of 3.42 to 3.46 Å, lengthen by between 0.02 and 0.09 Å.", "These further numbers aren't settled. The distortion that traps the hole costs 0.41 eV, so that its light would peak at 1.13 eV.", "At a charge of −2, where it isn't stable, the last carriers may be the band's own, which only so small a cell holds near the defect. At a charge of +1 the hole is no deeper than so loose a carrier can come out too deep, so it may not be localised at all. The level (+1/0) lies so near the valence-band top that the charge +1 may not be stable. An electron that might trap itself beside it wasn't sought. Only the nearest neighbours are listed, so longer bonds may be left out."]}, "run_times": {"this_property": ["Our DFT code, r²SCAN single point (14 atoms, 24 k-points): 16 s on 4 vCPUs (AMD EPYC).", "Our DFT code, r²SCAN single point (14 atoms, 90 k-points): 15 s on 16 vCPUs (AMD EPYC).", "Our DFT code, r²SCAN single point with band energies (14 atoms, 24 k-points, bands at 75 k-points): 16 s on 16 vCPUs (AMD EPYC).", "Our DFT code, r²SCAN single point with band energies (14 atoms, 24 k-points, bands at 22 k-points): 26 s on 4 vCPUs (AMD EPYC).", "Our DFT code, HSE06 single point with band energies (14 atoms, 36 k-points, bands at 3 k-points): 3.2 min on 32 vCPUs (AMD EPYC).", "Our DFT code, r²SCAN single point with band energies (14 atoms, 40 k-points, bands at 4 k-points): 19 s on 4 vCPUs (AMD EPYC).", "Our DFT code, r²SCAN DFPT Γ-point phonons, permittivity and Born charges with their ground state (14 atoms, 60 k-points, further k-points of its own for the field's response): 3.7 min on 16 vCPUs (AMD EPYC).", "pydefect, finite-size charge corrections, 18 runs: 2 to 4 s each on 4 vCPUs, summing to 42 s.", "Its runs, timed or not, include those on the perfect crystal, and any on an element, but not those behind its hull of competing phases."]}}